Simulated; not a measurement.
{"formula": "Au2In2Se3S", "space_group": "C2", "property": "second-order optical susceptibility", "method": {"name": "r²SCAN perturbation theory to third order, for the electrons at low frequency with the ions held, on the structure from r²SCAN+rVV10", "program": "The DFT code, with our own scripts for the figures over directions", "known_error": "In our tests on 17 crystals with gaps over 1.5 eV in r²SCAN, a main entry was typically 15% from the one measured with infrared light and at worst 3 times it, in NaNO₂, and small entries were far rougher."}, "notes": ["The response has local fields but no excitons, and keeps r²SCAN's own gap, which is about 1.6 eV on its k-mesh, though a mesh can miss the band edges.", "d is half of χ⁽²⁾, in Voigt's notation with x along a, y along b and z normal to both. Symmetry, and Kleinman's at low frequency, gives the entries that aren't listed, and all change sign in the inverted crystal.", "A powder's d is Kurtz and Perry's root mean square over orientations, which ignores phase matching. The largest d is a size, without its sign.", "A direction in square brackets is a lattice vector's.", "The values leave out spin–orbit coupling.", "The remaining notes are on the crystal's structure and ground state.", "The gap in r²SCAN+rVV10 is typically 20 to 30% too narrow, by our tests.", "With spin–orbit coupling a gap in r²SCAN+rVV10 is usually too narrow, so it needn't be nearer the real one than the gap without."], "caution": "The crystal's structure or ground state is in some doubt; see the notes after the results.", "structure": {"cell": {"a": 12.524, "b": 6.088, "c": 6.197, "beta": 118.8}, "sites": [["Au", "4c", 0.1295, 0, 0.6977], ["In", "4c", 0.1294, 0.489, 0.3454], ["Se", "2a", 0, 0.2223, 0], ["Se", "4c", 0.269, 0.3067, 0.778], ["S", "2b", 0, 0.7012, 0.5]], "relaxed_in": "r²SCAN+rVV10", "starting_structure": "a calculated one from the Open Quantum Materials Database"}, "values": {"powder_d_pm_per_V": 40.8, "largest_d_with_pump_and_harmonic_polarised_alike_pm_per_V": 67.3, "light_polarised_for_that_d": "along [1 2 −1]", "d_pm_per_V": {"d16": 44.9, "d14": -28.9, "d23": -25.4, "d22": 16.9}, "refractive_indices_for_light_polarised": {"at θ = 80° from z and φ = 180° from x": 2.781, "along b": 2.809, "at θ = 10° from z and φ = 0° from x": 2.876}, "miller_ratio_pm_per_V": 0.121}, "ground_state": {"method": "r²SCAN+rVV10", "program": "dft", "energy_above_hull_meV_per_atom": 67, "magnetic_order": "none"}, "notes_on_the_results": {"notes": ["Miller's ratio is the powder's d over the cube of the mean linear susceptibility. The run bounds its own numerical error at 0.12 pm/V in an entry of d.", "The remaining notes are on the crystal's structure and ground state.", "The crystal's relaxation moved far from the starting structure."]}, "run_times": {"this_property": ["r²SCAN DFPT Raman tensors and χ⁽²⁾ with their ground state (8 atoms, 4×4×4 k-mesh, 448-point k-mesh for the density and further k-points of its own for the field's response): 11 min on 16 vCPUs (Intel Xeon)."]}}